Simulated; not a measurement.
{"formula": "C24H20N4O4", "space_group": "P-1", "property": "relaxed structure and formation energy", "method": {"name": "r²SCAN+rVV10", "program": "dft", "known_error": "On molecular and organic crystals with hydrogen in our tests, none with a Hubbard U, it put 14 formation energies 0.1 eV per atom below their measured enthalpies, and made volumes 5% too small, on average. Its competing phases and elements may have used any of our builds. Put on one zero, their energies agreed within 0.13 meV per atom in nine of ten, but about one magnetic run in fifty ended in another state."}, "notes": ["The hull is built from a list of measured and predicted phases of these elements, in the same method. Most of those were relaxed by a learned potential and then loosely by DFT, which in a few left the potential's cell as it was.", "The formation energy leaves out zero-point energy, which matters with so much hydrogen, and in our tests those of compounds rich in N–H bonds lay 0.06 to 0.19 eV per atom below their measured enthalpies.", "The cohesive energy is relative to free atoms, and not to free molecules.", "An organic compound can lie far above the hull and still keep, since its bonds change only over high barriers.", "The groups are judged by their atoms' distances, and leave out bonds to metals.", "A label such as C1 counts that element's sites, in the structure's order.", "The formation energy is relative to graphite, H₂ molecules, O₂ molecules and N₂ molecules.", "Our list of phases has no other structure of this formula, so none was compared.", "In a crystal of molecules, the gap in r²SCAN+rVV10 was typically 35 to 45% narrower than by G₀W₀ in our tests."], "structure": {"cell": {"a": 7.468, "b": 8.823, "c": 8.931, "alpha": 61.06, "beta": 73.02, "gamma": 69.14}, "sites": [["C", "2i", 0.0242, 0.0131, 0.3345], ["C", "2i", 0.0308, 0.1327, 0.5241], ["C", "2i", 0.0558, 0.1468, 0.357], ["C", "2i", 0.1179, 0.3029, 0.2028], ["C", "2i", 0.2491, 0.8063, 0.0433], ["C", "2i", 0.3233, 0.4682, 0.596], ["C", "2i", 0.3255, 0.9509, 0.9384], ["C", "2i", 0.3573, 0.6885, 0.8342], ["C", "2i", 0.3919, 0.4382, 0.4481], ["C", "2i", 0.4258, 0.9601, 0.776], ["C", "2i", 0.4295, 0.5317, 0.6486], ["C", "2i", 0.4423, 0.8324, 0.7229], ["H", "2i", 0.0404, 0.029, 0.2036], ["H", "2i", 0.056, 0.2371, 0.5406], ["H", "2i", 0.1731, 0.7816, 0.1731], ["H", "2i", 0.1826, 0.449, 0.6688], ["H", "2i", 0.2022, 0.5692, 0.0857], ["H", "2i", 0.2683, 0.4697, 0.8943], ["H", "2i", 0.308, 0.0526, 0.9803], ["H", "2i", 0.3015, 0.3999, 0.4038], ["H", "2i", 0.4919, 0.0705, 0.6902], ["H", "2i", 0.5187, 0.8417, 0.5972], ["O", "2i", 0.128, 0.4254, 0.2342], ["O", "2i", 0.1572, 0.3029, 0.0566], ["N", "2i", 0.2661, 0.6814, 0.9917], ["N", "2i", 0.352, 0.5564, 0.8011]], "relaxed_in": "r²SCAN+rVV10", "before_relaxation": {"source": "a measured one from the Crystallography Open Database", "space_group": "P-1", "cell": {"a": 7.767, "b": 8.804, "c": 9.196, "alpha": 62.05, "beta": 71.92, "gamma": 70.71}, "sites": [["C", "2i", 0.023, 0.008, 0.3417], ["C", "2i", 0.0331, 0.1351, 0.5179], ["C", "2i", 0.0571, 0.1427, 0.359], ["C", "2i", 0.1212, 0.2957, 0.2046], ["C", "2i", 0.2571, 0.7993, 0.0366], ["C", "2i", 0.3259, 0.473, 0.5892], ["C", "2i", 0.327, 0.9457, 0.9332], ["C", "2i", 0.354, 0.684, 0.8334], ["C", "2i", 0.3954, 0.445, 0.4433], ["C", "2i", 0.4177, 0.9584, 0.7729], ["C", "2i", 0.4279, 0.529, 0.6472], ["C", "2i", 0.4318, 0.8319, 0.7214], ["H", "2i", 0.0355, 0.0153, 0.2315], ["H", "2i", 0.0585, 0.2256, 0.5334], ["H", "2i", 0.1873, 0.7819, 0.1474], ["H", "2i", 0.2021, 0.4597, 0.6475], ["H", "2i", 0.206, 0.553, 0.084], ["H", "2i", 0.2768, 0.4696, 0.8833], ["H", "2i", 0.3088, 0.0302, 0.9777], ["H", "2i", 0.3215, 0.412, 0.401], ["H", "2i", 0.4739, 0.0577, 0.7018], ["H", "2i", 0.4922, 0.8345, 0.6122], ["O", "2i", 0.1319, 0.4218, 0.2318], ["O", "2i", 0.1591, 0.2912, 0.0658], ["N", "2i", 0.2704, 0.6727, 0.9892], ["N", "2i", 0.3513, 0.5509, 0.7993]]}}, "values": {"formation_energy_eV_per_atom": -0.182, "energy_above_hull_meV_per_atom": 182, "cohesive_energy_eV_per_atom": 5.23, "band_gap_eV": 2.41, "gap_is_direct": false, "least_direct_gap_eV": 2.45, "density_g_per_cm3": 1.49, "volume_Å3_per_atom": 9.15, "magnetic_order": "none", "covalent_groups_of_non_metals_per_formula_unit": {"C8H4O4": 1, "C16H16N4": 1}, "dimensions_of_bonding": 0, "is_polar": false, "nearest_neighbours_Å": {"H–N": 1.04, "C–H": 1.08, "C–O": 1.25, "C–N": 1.34, "C–C": 1.37}, "neighbours": {"C1, C2, C6, C7, C9, C10 and C12": "1 H at 1.08 to 1.09 Å and 2 C at 1.37 to 1.41 Å (C–C–C 117 to 121°)", "C3": "3 C (1 at 1.39, 1 at 1.40 and 1 at 1.50 Å)", "C4": "2 O at 1.25 and 1.27 Å (125° apart) and 1 C at 1.50 Å", "C5": "1 H at 1.08 Å, 1 N at 1.34 Å and 1 C at 1.37 Å (N–C–C 122°)", "C8": "2 N at 1.35 Å and 1 C at 1.41 Å", "C11": "2 C at 1.40 Å and 1 N at 1.40 Å", "H1, H2, H3, H4, H7, H8, H9 and H10": "1 C at 1.08 to 1.09 Å", "H5": "1 N at 1.10 Å, facing 1 O at 1.46 Å (N–H···O 169°)", "H6": "1 N at 1.04 Å, facing 1 O at 1.75 Å (N–H···O 172°)", "O1 and O2": "1 C at 1.25 to 1.27 Å", "N1 and N2": "1 H at 1.04 to 1.10 Å and 2 C at 1.34 to 1.40 Å (C–N–C 123 to 128°)"}, "lowest_mixture_of_other_formulas": [{"formula": "NH3·H2O", "space_group": "Pbca", "share_of_atoms": 0.538, "formation_energy_eV_per_atom": -0.675}, {"formula": "C", "share_of_atoms": 0.462}], "energy_above_that_mixture_meV_per_atom": 182}, "measured": ["Measured at 294 K: a = 7.767 Å, b = 8.804 Å, c = 9.196 Å, α = 62.05°, β = 71.92° and γ = 70.71° (Bensemann et al., Organic & Biomolecular Chemistry, 2003; COD 7150493). The relaxed volume is 7.6% smaller. In the measured cell, the relaxed fractional coordinates put every atom but H within 0.11 Å of its measured place, and every H within 0.23 Å. A measured place of H is often rough, above all where it was found with X-rays, which hardly see H and put it too near the atom that it is bonded to."], "notes_on_the_results": {"notes": ["DFT reaches this structure both by itself and after a learned potential has taken the relaxation's first steps. No distortion of lower symmetry was looked for, except any that an order of spins or orbitals brings, so the crystal may be unstable against one.", "Its volume ends 8% smaller than in the measured structure from which it began. The calculation leaves out thermal and zero-point expansion.", "The strongest bonds, judged by their lengths, form separate C₁₆H₁₆N₄ and C₈H₄O₄ groups, and the shortest contact between those is H–O at 1.46 Å. Between atoms other than H it is O–N at 2.54 Å.", "No moments survive from a start with parallel spins.", "The band gap is indirect, from the zone-boundary point k = (0, 0.5, 0) to a point near k = (−0.19, 0.2, 0.1). The least direct gap lies at a point near k = (−0.21, 0.27, 0.07). Here k is in the reciprocal axes of the conventional cell."]}, "run_times": {"relaxation_and_ground_state": ["The learned potential PET-MAD, first guess at the structure, which DFT may not use (52 atoms): 45 s on 4 vCPUs (AMD EPYC).", "r²SCAN+rVV10 single point, 2 runs (52 atoms, 3×3×3 k-mesh, spin-polarised): 13 s each on 16 vCPUs (AMD EPYC).", "r²SCAN+rVV10 relaxation, 5 runs (52 atoms): from 11 s (3×3×3 k-mesh, 2 steps) to 34 s (3×3×3 k-mesh, 13 steps) on 16 vCPUs (AMD EPYC), summing to 89 s.", "r²SCAN+rVV10 single point with band energies, 3 runs (52 atoms, 3×3×3 k-mesh): from 10 s (bands at 30 k-points) to 26 s (bands at 107 k-points) on 16 vCPUs, summing to 50 s.", "Together these used 47 vCPU-minutes."]}}